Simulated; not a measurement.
{"formula": "Ag3BiCd2O6", "space_group": "C2/m", "property": "point defect", "of": {"defect": "Ag vacancy", "site": ["Ag", "4g", 0, 0.3494, 0]}, "method": {"name": "r²SCAN supercell at one k-point, searched from several starting structures in PBEsol, corrected for its size, and set against HSE06's band edges", "program": "VASP 6.6.1, with our DFT code for the band edges and the permittivity, and pydefect 0.10.1 for the correction", "known_error": "This sort of defect wasn't checked systematically, but donors' levels deeper than 0.1 eV were 0.4 eV from measured ones on average, and anion vacancies' 0.6 eV; formation energies were 0.5 eV off for Schottky and Frenkel pairs, nearly all in halides, and a like calculation of neutral oxygen vacancies was 0.8 eV off; those tests had no host whose gap r²SCAN closes."}, "notes": ["Charges from +1 to −1 were calculated, in a supercell of 48 atoms whose images lie 9.5 Å apart. There, at one mean-value k-point, away from Γ, VASP relaxed 14 defect structures with PBEsol, and then, with r²SCAN, the best at each charge that the defect held. A relaxation stops, often at its first step in the second functional, once it is predicted to gain under 4 meV more in the first or 8 meV in the second, and that gain is counted. One that runs out of steps may have up to 50 meV left. The size correction (after Kumagai and Oba) uses a static permittivity of 7.0 to 9.0 by axis, from our DFT code's perturbation theory with r²SCAN. That functional gives this crystal next to no gap, so the permittivity is a rough one, from a coarse k-mesh that avoids the points of high symmetry, and with the response to a field in HSE06. Of two sites it is on the one that is lowest at a charge of −1, by 0.00 eV in PBEsol. Its other charges were started only there, and on another site its levels may differ.", "The values leave out spin–orbit coupling.", "The remaining notes are on the crystal's structure and ground state.", "r²SCAN puts Cu's and Ag's filled d levels too high, so such a compound's gap is typically 0.8 to 1.5 eV too narrow, and can close."], "caution": "Some of these results are doubtful; see the notes after them.", "structure": {"cell": {"a": 5.834, "b": 10.142, "c": 6.689, "beta": 107.87}, "sites": [["Ag", "2a", 0, 0, 0], ["Ag", "4g", 0, 0.3494, 0], ["Bi", "2d", 0, 0.5, 0.5], ["Cd", "4h", 0, 0.1669, 0.5], ["O", "4i", 0.1289, 0, 0.3252], ["O", "8j", 0.0926, 0.3454, 0.325]], "relaxed_in": "r²SCAN", "starting_structure": "a guess, made by putting other elements into another crystal's structure, and relaxing or resizing it with learned potentials"}, "values": {"host_band_gap_eV": 0.75, "stable_charges": [0, -1], "further_charges_may_be_stable": true, "transition_levels": [{"charges": "0/-1", "above_valence_band_eV": null, "below_conduction_band_eV": null}], "formation_energy_with_fermi_level_at_valence_band_top_eV": {"0": null, "-1": 2.29}, "formation_energy_with_fermi_level_in_mid_gap_eV": 1.92, "growth_for_these_energies": {"chemical_potentials_from_elements_at_0_K_eV": {"Ag": 0.0}, "in_equilibrium_with": ["elemental Ag", "solid CdO from the Materials Project", "solid Bi₂CdO₄ from the Materials Project"]}}, "ground_state": {"method": "r²SCAN", "program": "our DFT code", "energy_above_hull_meV_per_atom": 0, "magnetic_order": "none"}, "notes_on_the_results": {"notes": ["Aligned by the mean electrostatic potential, HSE06's valence-band top lies 0.64 eV below r²SCAN's, and its conduction-band bottom 0.17 eV above r²SCAN's, whose bands overlap by 0.05 eV with the supercell's settings. Since its bands meet or nearly do, r²SCAN's edges needn't be the same states as HSE06's, so whatever rests on them is rough. Unless it is said below, a deep level stays put while those edges move, so its depth changes by that edge's shift.", "The level (0/−1) isn't settled: at a charge of 0, not every starting structure settled in the search for a distortion that traps its hole. It isn't known whether the defect can turn positive.", "At a charge of −1, its 2 nearest O (at first 2.07 Å away) move about 0.05 Å inwards.", "By these energies the crystal can't form from O₂ at 1000 K and 1 bar (−1.10 eV for O), so the growth that needs the least of that gas is taken, whether or not it is the best.", "These further numbers aren't settled. By r²SCAN's own states, at +1, 0 and −1, (0/−1) lies 0.48 eV inside the valence band.", "These numbers aren't settled, and are only for information. With the Fermi level at the valence-band top, the formation energy came out at 2.04 eV or less at a charge of 0. A bound isn't a run's energy, but that of the next charge with a weakly bound carrier added.", "With the Fermi level at the valence-band top, the formation energy is 3.84 eV at a charge of +1. By these runs that charge is never stable, and in a larger cell the defect may not keep it."]}, "run_times": {"this_property": ["Our DFT code, r²SCAN single point (12 atoms, 48 k-points): 8 s on 4 vCPUs (AMD EPYC).", "Our DFT code, HSE06 single point with band energies, 2 runs (12 atoms, 100 k-points, bands at 5 k-points): 2.2 to 2.4 min each on 16 vCPUs (AMD EPYC).", "Our DFT code, HSE06 single point (12 atoms, 100 k-points): 90 s on 16 vCPUs (AMD EPYC).", "Our DFT code, r²SCAN single point with band energies (12 atoms, 100 k-points, bands at 4 k-points): 13 s on 4 vCPUs (AMD EPYC).", "Our DFT code, r²SCAN DFPT permittivity and Born charges with their ground state (12 atoms, 45 k-points): 2.7 min on 16 vCPUs (AMD EPYC).", "Our DFT code, HSE06 DFPT permittivity and Born charges with their ground state (12 atoms, 45 k-points): 27 min on 16 vCPUs (AMD EPYC).", "Our DFT code, r²SCAN DFPT Γ-point phonons with their ground state (12 atoms, 45 k-points): 15 min on 16 vCPUs (AMD EPYC).", "pydefect, finite-size charge corrections, 13 runs: 2 to 3 s each on 4 vCPUs (AMD EPYC), summing to 35 s.", "Its runs, timed or not, include those on the perfect crystal, and any on an element, but not those behind its hull of competing phases."]}}